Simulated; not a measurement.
{"formula": "Na2CN2", "space_group": "C2/m", "property": "Seebeck coefficient against doping and temperature", "of": {"carriers": "electrons"}, "method": {"name": "Boltzmann equation at a constant relaxation time, on r²SCAN's bands with spin–orbit coupling", "program": "Our DFT code and BoltzTraP2 26.3.1", "known_error": "In our only tests with gaps over 1 eV in r²SCAN, on three oxides and TiCoSb, whose gaps reach 2.2 eV, it fell short of all 14 measured coefficients, typically by a third."}, "notes": ["BoltzTraP2 interpolated the bands from 411 k-points that symmetry leaves distinct, and misses further points near the edges by about 1 meV.", "Each mass is that of one parabolic band with as many electrons and the same conductivity or Seebeck coefficient.", "The values without an axis are for grains of all orientations side by side. In so low a symmetry the axes are the conductivity's principal ones, which are found anew at each doping and temperature.", "While one sign of carrier conducts, the coefficient depends on how the relaxation time changes with energy, and not on its length. The second set of values has scattering in proportion to the density of states, which in doped crystals missed measurements by more, nearly always falling short, and sometimes had the wrong sign.", "The highest power factor is sought among the dopings of 10¹⁷ to 10²¹ per cm³ that give the coefficient the carriers' own sign, and leave the Fermi level within 0.5 eV of the gap.", "Doping only moves the Fermi level in the static crystal's bands, which is crude at 10²¹ per cm³. Phonon drag and polarons are left out, and whether the crystal can be so doped or so heated isn't calculated.", "The remaining notes are on the crystal's structure and ground state.", "The gap in r²SCAN is typically 20 to 30% too narrow, by our tests."], "caution": "The crystal's structure or ground state is in some doubt; see the notes after the results.", "structure": {"cell": {"a": 5.016, "b": 4.953, "c": 5.439, "beta": 108.99}, "sites": [["Na", "4i", 0.3224, 0, 0.693], ["C", "2a", 0, 0, 0], ["N", "4i", 0.1625, 0, 0.2259]], "relaxed_in": "r²SCAN", "starting_structure": "a calculated one from the Materials Project"}, "values": {"net_doping_per_cm3": [1e+18, 1e+19, 1e+20, 1e+21], "seebeck_coefficient_microvolt_per_K": {"300 K": [-447, -253, -92, -22], "600 K": [-537, -340, -157, -43], "900 K": [-590, -392, -203, -63]}, "seebeck_coefficient_with_scattering_by_density_of_states_microvolt_per_K": {"300 K": [-398, -209, -64, -11], "600 K": [-490, -294, -119, -23], "900 K": [-542, -345, -160, -34]}, "seebeck_coefficient_by_axis_microvolt_per_K": {"best conducting": {"300 K": [-447, -253, -92, -22], "600 K": [-537, -340, -158, -44], "900 K": [-590, -393, -203, -65]}, "second": {"300 K": [-447, -254, -92, -22], "600 K": [-538, -341, -158, -44], "900 K": [-591, -394, -204, -66]}, "third": {"300 K": [-446, -252, -91, -20], "600 K": [-535, -338, -155, -38], "900 K": [-586, -389, -199, -56]}}, "conductivity_over_relaxation_time_1e18_per_ohm_m_s": {"300 K": [0.041, 0.41, 4.0, 37], "600 K": [0.04, 0.4, 4.0, 37], "900 K": [0.04, 0.4, 4.0, 37]}, "conductivity_over_relaxation_time_by_axis_1e18_per_ohm_m_s": {"best conducting": {"300 K": [0.048, 0.48, 4.8, 44], "600 K": [0.048, 0.48, 4.7, 44], "900 K": [0.047, 0.47, 4.7, 44]}, "second": {"300 K": [0.045, 0.45, 4.4, 42], "600 K": [0.044, 0.44, 4.4, 42], "900 K": [0.044, 0.44, 4.4, 42]}, "third": {"300 K": [0.03, 0.3, 2.9, 25], "600 K": [0.029, 0.29, 2.9, 25], "900 K": [0.029, 0.29, 2.8, 24]}}, "fermi_level_above_the_conduction_band_bottom_eV": {"300 K": [-0.07, 0.0, 0.11, 0.5], "600 K": [-0.19, -0.07, 0.09, 0.49], "900 K": [-0.34, -0.15, 0.05, 0.48]}, "conductivity_mass_in_electron_masses": {"300 K": [0.69, 0.69, 0.7, 0.76], "600 K": [0.7, 0.7, 0.7, 0.76], "900 K": [0.71, 0.71, 0.71, 0.77]}, "seebeck_mass_in_electron_masses": {"300 K": [0.7, 0.7, 0.7, 0.72], "600 K": [0.7, 0.7, 0.7, 0.72], "900 K": [0.7, 0.7, 0.71, 0.72]}, "highest_power_factor_over_relaxation_time_1e10_W_per_m_K2_s": {"300 K": 3.6, "600 K": 10, "900 K": 18}, "doping_at_that_power_factor_per_cm3": {"300 K": 5e+19, "600 K": 1e+20, "900 K": 3e+20}, "seebeck_coefficient_at_that_power_factor_microvolt_per_K": {"300 K": -130, "600 K": -131, "900 K": -134}, "gap_of_these_bands_eV": 3.75}, "ground_state": {"method": "r²SCAN", "program": "our DFT code", "energy_above_hull_meV_per_atom": 0, "magnetic_order": "none"}, "notes_on_the_results": {"notes": ["The bands have a gap of 3.75 eV, against a gap of 3.75 eV without spin–orbit coupling.", "Within 0.3 eV of their bottom, the conduction bands have minima at Γ (one valley).", "The remaining notes are on the crystal's structure and ground state.", "Only estimates put some other structures of this formula higher, so one may still be lower. They rest partly on a stored DFT result in ABINIT's r²SCAN, shifted by a fit to the scale of our DFT code's r²SCAN, and partly on a structure that a learned potential relaxed, and DFT didn't."]}, "run_times": {"this_property": ["Our DFT code, r²SCAN+SOC single point with band energies, 2 runs (5 atoms, 144 k-points): 4 s (bands at 168 k-points) and 7 s (bands at 257 k-points) on 16 vCPUs (AMD EPYC).", "Our DFT code, r²SCAN+SOC single point with band energies (5 atoms, 144 k-points, bands at 26 k-points): 9 s on 4 vCPUs (AMD EPYC).", "BoltzTraP2, band interpolation and Boltzmann transport (5 atoms, 3 bands, 411 irreducible k-points): 8 s on 4 vCPUs (AMD EPYC).", "BoltzTraP2, band interpolation and search for valleys (5 atoms, 3 bands, 411 irreducible k-points): 6 s on 4 vCPUs (AMD EPYC).", "Together these used 4.5 vCPU-minutes."]}}